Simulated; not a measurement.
{"formula": "Ta3VFe2", "space_group": "P4/mmm", "property": "orbital make-up of the electronic states", "method": {"name": "r²SCAN, with Löwdin's projections of the states", "program": "our DFT code", "known_error": "In our tests on 61 crystals, our DFT code and VASP agreed within 0.05 eV on a centre and 1 point on a share nine times in ten, but another choice of orbitals often changes a share by 10 to 60% of itself, and typically moves a centre by 0.1 eV, or by 0.3 for an early metal's d and 0.7 for a metal's p."}, "notes": ["Our DFT code projects the states on free atoms' orbitals, made orthogonal by Löwdin's method, and our own script averages over energy, so counts and shares are approximate.", "A shell's centre is the mean energy of the middle 80% of its filled states, over all its element's atoms, and its marks are the means around their 10% and 90% points. Its count includes its share of the bonds, so a formally empty shell has one too.", "Energies are from the Fermi level, and states are counted down to −12 eV, or −17 for Ta 5d and V 3d. A shell may have gaps between its marks, so its centre is a mean and needn't be a level. Weight in a distant band can pull a mark far out, and the centre too.", "Densities of states are of both spins, and are converged to about 5%, except beside narrow peaks and in dips. Those at the Fermi level are averaged over about 0.1 eV, so beside a steep edge they take in its tail.", "The rest of the states lies in shells that aren't named, such as most elements' outer s, or in no orbital, as between the atoms. Most metals' empty p shells aren't projected on, so their neighbours' counts and shares take in part of that weight.", "These states are calculated without spin–orbit coupling, which would split Ta 5d.", "The remaining notes are on the crystal's structure and ground state.", "r²SCAN puts the magnetic metals Cr, Fe and Co too low in energy beside many of their compounds, so one that has been made can seem unstable, most of all where that element is among its competing phases.", "r²SCAN can give a metal moments that are too large, or that the real one lacks, and can choose the wrong order."], "values": {"filled_shells": {"Ta 5d": {"electrons_per_atom": 4.1, "centre_eV": -2.56, "lower_mark_eV": -4.6, "upper_mark_eV": -0.8}, "V 3d": {"electrons_per_atom": 3.9, "centre_eV": -1.55, "lower_mark_eV": -3.5, "upper_mark_eV": -0.4}, "Fe 3d": {"electrons_per_atom": 6.9, "centre_eV": -2.21, "lower_mark_eV": -4.0, "upper_mark_eV": -0.9}}, "states_at_the_fermi_level_per_eV_per_atom": 0.58, "mean_states_per_eV_per_atom_in_ranges_from_the_fermi_level": {"−1.5 to 0 eV": 1.11, "−0.3 to 0 eV": 0.65, "0 to 0.3 eV": 0.81, "0 to 1.5 eV": 0.73}, "shares_at_the_fermi_level_percent": {"Ta 5d": 38, "Fe 3d": 25, "V 3d": 19, "the rest": 17}, "states_at_the_fermi_level_per_eV_per_atom_of_its_element": {"Ta 5d": 0.45, "V 3d": 0.66, "Fe 3d": 0.44}}, "structure": {"cell": {"a": 3.082, "c": 9.347}, "sites": [["Ta", "1a", 0, 0, 0], ["Ta", "2g", 0, 0, 0.3261], ["V", "1d", 0.5, 0.5, 0.5], ["Fe", "2h", 0.5, 0.5, 0.1586]], "relaxed_in": "r²SCAN", "starting_structure": "a calculated one from the Alexandria database"}, "ground_state": {"method": "r²SCAN", "program": "our DFT code", "energy_above_hull_meV_per_atom": 60, "magnetic_order": "antiferromagnetic"}, "notes_on_the_results": {"notes": ["Within 1.5 eV of the Fermi level the density of states, per eV and atom and averaged over about 0.1 eV, is highest (1.65) at −1.30 eV. Within 1.5 eV of the Fermi level it is lowest (0.56) at −0.05 eV."]}, "run_times": {"this_property": ["Our DFT code, r²SCAN single point with density of states (12 atoms, 432 k-points, 1,764-point k-mesh for the density of states, spin-polarised): 50 s on 16 vCPUs (Intel Xeon)."]}}